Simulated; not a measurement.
{"formula": "LaIrGa2", "space_group": "P2_1/m", "property": "orbital make-up of the electronic states", "method": {"name": "r²SCAN, with Löwdin's projections of the states", "program": "our DFT code", "known_error": "In our tests on 61 crystals, our DFT code and VASP agreed within 0.05 eV on a centre and 1 point on a share nine times in ten, but another choice of orbitals often changes a share by 10 to 60% of itself, and typically moves a centre by 0.1 eV, or by 0.3 for an early metal's d and 0.7 for a metal's p."}, "notes": ["Our DFT code projects the states on free atoms' orbitals, made orthogonal by Löwdin's method, and our own script averages over energy, so counts and shares are approximate.", "A shell's centre is the mean energy of the middle 80% of its filled states, over all its element's atoms, and its marks are the means around their 10% and 90% points. Its count includes its share of the bonds, so a formally empty shell has one too.", "Energies are from the Fermi level, and states are counted down to −12 eV, or −17 for La 5d, Ga 4s and Ga 4p. A shell may have gaps between its marks, so its centre is a mean and needn't be a level. Weight in a distant band can pull a mark far out, and the centre too.", "Densities of states are of both spins, and are converged to about 5%, except beside narrow peaks and in dips. Those at the Fermi level are averaged over about 0.1 eV, so beside a steep edge they take in its tail.", "The rest of the states lies in shells that aren't named, such as most elements' outer s, or in no orbital, as between the atoms. Most metals' empty p shells aren't projected on, so their neighbours' counts and shares take in part of that weight.", "The d shell of La is wide enough to take in part of the neighbours' states, so its weight in the filled states and at the Fermi level can be too high.", "The f shell of La is empty in the free atom, so its count is mixed in from other states, and its weight in the filled states and at the Fermi level depends much on the projection.", "These states are calculated without spin–orbit coupling, which would split Ir 5d."], "values": {"filled_shells": {"La 5d": {"electrons_per_atom": 2.1, "centre_eV": -2.81, "lower_mark_eV": -7.0, "upper_mark_eV": -0.4}, "La 4f": {"electrons_per_atom": 0.2, "centre_eV": -1.84, "lower_mark_eV": -4.4, "upper_mark_eV": -0.3}, "Ir 5d": {"electrons_per_atom": 8.0, "centre_eV": -2.82, "lower_mark_eV": -4.7, "upper_mark_eV": -1.3}, "Ga 4s": {"electrons_per_atom": 1.1, "centre_eV": -6.69, "lower_mark_eV": -8.9, "upper_mark_eV": -2.4}, "Ga 4p": {"electrons_per_atom": 2.0, "centre_eV": -3.06, "lower_mark_eV": -7.1, "upper_mark_eV": -0.6}}, "states_at_the_fermi_level_per_eV_per_atom": 0.59, "mean_states_per_eV_per_atom_in_ranges_from_the_fermi_level": {"−1.5 to 0 eV": 0.56, "−0.3 to 0 eV": 0.48, "0 to 0.3 eV": 0.69, "0 to 1.5 eV": 0.46}, "shares_at_the_fermi_level_percent": {"Ga 4p": 34, "La 5d": 32, "Ir 5d": 18, "Ga 4s": 5, "La 4f": 3, "the rest": 7}, "states_at_the_fermi_level_per_eV_per_atom_of_its_element": {"La 5d": 0.77, "La 4f": 0.078, "Ir 5d": 0.43, "Ga 4s": 0.06, "Ga 4p": 0.4}}, "structure": {"cell": {"a": 4.265, "b": 7.115, "c": 5.647, "beta": 108.66}, "sites": [["La", "2e", 0.0603, 0.25, 0.1326], ["Ir", "2e", 0.8106, 0.25, 0.5803], ["Ga", "4f", 0.3569, 0.0567, 0.6852]], "relaxed_in": "r²SCAN", "starting_structure": "a calculated one from the Alexandria database"}, "ground_state": {"method": "r²SCAN", "program": "our DFT code", "energy_above_hull_meV_per_atom": 44, "magnetic_order": "none"}, "notes_on_the_results": {"notes": ["Within 1.5 eV of the Fermi level the density of states, per eV and atom and averaged over about 0.1 eV, is highest (0.81) at −1.35 eV. Within 1.5 eV of the Fermi level it is lowest (0.27) at +0.80 eV."]}, "run_times": {"this_property": ["Our DFT code, r²SCAN single point with density of states (8 atoms, 315 k-points, 1,728-point k-mesh for the density of states): 33 s on 16 vCPUs (AMD EPYC)."]}}